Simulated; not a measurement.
{"formula": "FeSb2F8", "space_group": "P-1", "property": "infrared spectrum", "method": {"name": "r²SCAN+U+rVV10 (U = 2.5 eV on Fe), from the harmonic vibrations at Γ and the Born charges, with those charges from Berry phases, and with the electronic permittivity in HSE06", "program": "dft", "known_error": "In our tests of r²SCAN on 200 measured infrared and Raman lines of 41 crystals, half of the frequencies were within 1.6% and nine in ten within 7%, soft ones worst, but no intensity was compared with a measurement; none of those tests was on a magnet."}, "notes": ["By symmetry, the optical modes are 15Ag, seen in Raman spectra alone; and 15Au, seen in infrared spectra alone.", "Only a few kinds of bond are examined in naming a mode's motion, so it may also stretch others.", "The lines are at their harmonic, transverse frequencies. Stability away from Γ wasn't calculated. Intensities are areas, averaged over directions and for a mole of the formula as it's written. A relative one has the largest as 100, and is null where symmetry forbids the line. Only the main shares of the kinetic energy are given.", "The values leave out spin–orbit coupling.", "The remaining notes are on the crystal's structure and ground state.", "In our tests on five chlorides and bromides, the gap in r²SCAN with a U was up to 1.5 eV too narrow. We have tested no fluoride, whose gap may be several eV too narrow.", "r²SCAN+U+rVV10 can choose the wrong magnetic order, or give one to a crystal that really has none.", "With a U, an order of the d orbitals can distort a crystal far more than it really does."], "caution": "Some of these results are doubtful; see the notes after them.", "structure": {"cell": {"a": 5.102, "b": 5.735, "c": 5.905, "alpha": 73.57, "beta": 74.88, "gamma": 77.75}, "sites": [["Fe", "1a", 0, 0, 0], ["Sb", "2i", 0.314, 0.34, 0.3344], ["F", "2i", 0.0926, 0.6309, 0.5861], ["F", "2i", 0.2233, 0.6396, 0.0537], ["F", "2i", 0.2405, 0.0575, 0.6688], ["F", "2i", 0.2762, 0.1209, 0.1432]], "relaxed_in": "r²SCAN+U+rVV10 (U = 2.5 eV on Fe)", "starting_structure": "a calculated one from the Alexandria database"}, "values": {"infrared_active_lines": 15, "strongest_line_cm-1": 348, "its_intensity_km_per_mol": 827, "total_intensity_km_per_mol": 3951, "highest_polar_longitudinal_frequency_cm-1": 602, "lines": [{"frequency_cm-1": 74, "symmetry": "Ag", "relative_intensity": null, "raman_active": true, "kinetic_energy": "F 95%"}, {"frequency_cm-1": 98, "symmetry": "Au", "relative_intensity": 3, "raman_active": false, "kinetic_energy": "F 89%"}, {"frequency_cm-1": 102, "symmetry": "Ag", "relative_intensity": null, "raman_active": true, "kinetic_energy": "Sb 56%, F 44%"}, {"frequency_cm-1": 106, "symmetry": "Au", "relative_intensity": 30, "raman_active": false, "kinetic_energy": "F 84%"}, {"frequency_cm-1": 111, "symmetry": "Ag", "relative_intensity": null, "raman_active": true, "kinetic_energy": "F 50%, Sb 50%"}, {"frequency_cm-1": 122, "symmetry": "Au", "relative_intensity": 37, "raman_active": false, "kinetic_energy": "F 56%, Sb 24%, Fe 21%"}, {"frequency_cm-1": 122, "symmetry": "Ag", "relative_intensity": null, "raman_active": true, "kinetic_energy": "F 70%, Sb 30%"}, {"frequency_cm-1": 124, "symmetry": "Ag", "relative_intensity": null, "raman_active": true, "kinetic_energy": "Sb 54%, F 46%"}, {"frequency_cm-1": 141, "symmetry": "Au", "relative_intensity": 1, "raman_active": false, "kinetic_energy": "F 61%, Fe 24%"}, {"frequency_cm-1": 168, "symmetry": "Ag", "relative_intensity": null, "raman_active": true, "kinetic_energy": "F 81%, Sb 19%"}, {"frequency_cm-1": 189, "symmetry": "Au", "relative_intensity": 23, "raman_active": false, "kinetic_energy": "F 71%, Fe 25%"}, {"frequency_cm-1": 194, "symmetry": "Au", "relative_intensity": 17, "raman_active": false, "kinetic_energy": "F 80%, Fe 16%"}, {"frequency_cm-1": 213, "symmetry": "Ag", "relative_intensity": null, "raman_active": true, "kinetic_energy": "F 97%"}, {"frequency_cm-1": 229, "symmetry": "Au", "relative_intensity": 43, "raman_active": false, "kinetic_energy": "Fe 38%, F 36%, Sb 26%"}, {"frequency_cm-1": 232, "symmetry": "Ag", "relative_intensity": null, "raman_active": true, "kinetic_energy": "F 85%"}, {"frequency_cm-1": 239, "symmetry": "Au", "relative_intensity": 32, "raman_active": false, "kinetic_energy": "Fe 40%, F 37%, Sb 23%"}, {"frequency_cm-1": 248, "symmetry": "Ag", "relative_intensity": null, "raman_active": true, "kinetic_energy": "F 80%, Sb 20%"}, {"frequency_cm-1": 258, "symmetry": "Ag", "relative_intensity": null, "raman_active": true, "kinetic_energy": "F 90%"}, {"frequency_cm-1": 268, "symmetry": "Au", "relative_intensity": 7, "raman_active": false, "kinetic_energy": "F 89%"}, {"frequency_cm-1": 272, "symmetry": "Au", "relative_intensity": 25, "raman_active": false, "kinetic_energy": "F 59%, Fe 38%", "motion": "stretches Fe–F"}, {"frequency_cm-1": 283, "symmetry": "Au", "relative_intensity": 8, "raman_active": false, "kinetic_energy": "F 92%"}, {"frequency_cm-1": 304, "symmetry": "Ag", "relative_intensity": null, "raman_active": true, "kinetic_energy": "F 85%", "motion": "stretches Sb–F"}, {"frequency_cm-1": 342, "symmetry": "Ag", "relative_intensity": null, "raman_active": true, "kinetic_energy": "F 100%"}, {"frequency_cm-1": 348, "symmetry": "Au", "relative_intensity": 100, "raman_active": false, "kinetic_energy": "F 73%, Fe 26%", "motion": "stretches Fe–F"}, {"frequency_cm-1": 427, "symmetry": "Au", "relative_intensity": 13, "raman_active": false, "kinetic_energy": "F 92%", "motion": "stretches Sb–F"}, {"frequency_cm-1": 432, "symmetry": "Ag", "relative_intensity": null, "raman_active": true, "kinetic_energy": "F 96%", "motion": "stretches Sb–F and Fe–F"}, {"frequency_cm-1": 457, "symmetry": "Au", "relative_intensity": 69, "raman_active": false, "kinetic_energy": "F 92%", "motion": "stretches Sb–F and Fe–F"}, {"frequency_cm-1": 470, "symmetry": "Ag", "relative_intensity": null, "raman_active": true, "kinetic_energy": "F 90%", "motion": "stretches Sb–F"}, {"frequency_cm-1": 529, "symmetry": "Au", "relative_intensity": 69, "raman_active": false, "kinetic_energy": "F 88%", "motion": "stretches Sb–F"}, {"frequency_cm-1": 549, "symmetry": "Ag", "relative_intensity": null, "raman_active": true, "kinetic_energy": "F 92%", "motion": "stretches Sb–F"}]}, "ground_state": {"method": "r²SCAN+U+rVV10", "program": "dft", "energy_above_hull_meV_per_atom": 24, "magnetic_order": "antiferromagnetic"}, "notes_on_the_results": {"notes": ["Those differ slightly, which adds to the error of any difference between the runs, and can by itself fail a check.", "The field's k-mesh was a little too coarse. So HSE06's response is corrected by half of the change that PBEsol+U shows from that mesh to a converged one, since HSE06's electronic permittivity changed by about that share in our tests. Uncorrected, the mean electronic permittivity is 2.72. In our tests HSE06's electronic permittivity was 5% below the measured one in MnO, and 7 to 25% below PBEsol+U's in four oxides.", "The Born charges, as means over directions and each element's atoms, are 2.58 for Fe, 3.88 for Sb and −1.29 for F. A line's dipole needn't follow from the mean Born charges, since their principal values run from 3.02 to 4.54 for Sb and from −2.52 to −0.49 for F.", "The remaining notes are on the crystal's structure and ground state.", "The crystal's relaxation began in space group C2/m with 11 atoms in the primitive cell, and didn't keep that symmetry."]}, "run_times": {"this_property": ["r²SCAN+U+rVV10 finite-difference Γ-point phonons with their ground state (22 atoms, 32 k-points, spin-polarised): 14 min on 16 vCPUs (AMD EPYC).", "r²SCAN+U+rVV10 single point with Berry-phase polarisation, 34 runs (22 atoms, 40 k-points, spin-polarised): 15 to 40 s each on 16 vCPUs (AMD EPYC), summing to 18 min.", "HSE06 single point (22 atoms, 12 k-points, spin-polarised): 4.4 min on 16 vCPUs (AMD EPYC).", "HSE06 DFPT permittivity and Born charges with their ground state (22 atoms, 12 k-points, spin-polarised): 15 min on 32 vCPUs (AMD EPYC).", "PBEsol+U single point, 4 runs (22 atoms, spin-polarised): from 10 s (24 k-points, light settings) to 19 s (32 k-points) on 4 vCPUs (AMD EPYC), summing to 54 s.", "PBEsol+U single point (22 atoms, 144 k-points, spin-polarised): 22 s on 16 vCPUs (AMD EPYC).", "PBEsol+U search for the lowest filling of the orbitals, 2 runs (22 atoms, 12 k-points, spin-polarised, light settings): 9 to 46 s each on 4 vCPUs (AMD EPYC).", "PBEsol+U single point with band energies, 3 runs (22 atoms, 144 k-points, spin-polarised): from 21 s (bands at 30 k-points) to 40 s (bands at 153 k-points) on 16 vCPUs (AMD EPYC), summing to 89 s.", "PBEsol+U DFPT permittivity and Born charges with their ground state (22 atoms, 12 k-points, spin-polarised): 81 s on 16 vCPUs (AMD EPYC).", "PBEsol+U DFPT permittivity and Born charges with their ground state (22 atoms, 32 k-points, further k-points of its own for the field's response, spin-polarised): 1.7 min on 16 vCPUs (AMD EPYC).", "Together these used 19 vCPU-hours."]}}